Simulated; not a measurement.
{"formula": "KTlBeCl4", "space_group": "P2_1/m", "property": "Bader charges", "method": {"name": "r²SCAN+rVV10, with Bader's analysis of the density", "program": "our DFT code", "known_error": "In our tests on over 100 crystals, our DFT code's and VASP's mean charges of an element differed by 0.01 e in the median, and by about 0.3 e at most, in perchlorates, where our DFT code's match a calculation with all the electrons."}, "notes": ["A Bader charge is not an oxidation state: in a salt it's usually smaller, and in an alloy it also counts how the atoms share the space.", "Our own script averages the atoms' charges, and gives any maximum of the density on a bond between two like atoms of a non-metal or metalloid to those atoms.", "The values leave out spin–orbit coupling.", "The remaining notes are on the crystal's structure and ground state.", "Without spin–orbit coupling, the gap in r²SCAN+rVV10 of a halide of Tl or Pb is typically about 10% too narrow.", "With spin–orbit coupling a gap in r²SCAN+rVV10 is usually too narrow, so it needn't be nearer the real one than the gap without."], "structure": {"cell": {"a": 6.319, "b": 6.682, "c": 8.937, "beta": 109.91}, "sites": [["K", "2e", 0.2004, 0.25, 0.0275], ["Tl", "2e", 0.3283, 0.25, 0.5932], ["Be", "2e", 0.8235, 0.25, 0.224], ["Cl", "2e", 0.5983, 0.25, 0.3382], ["Cl", "2e", 0.6689, 0.25, 0.9811], ["Cl", "4f", -0.0237, 0.5059, 0.716]], "relaxed_in": "r²SCAN+rVV10", "starting_structure": "a calculated one from the Alexandria database"}, "values": {"mean_charges_e": {"K": 0.86, "Tl": 0.79, "Be": 1.72, "Cl": -0.84}, "mean_basin_volumes_Å3": {"K": 20.0, "Tl": 31.3, "Be": 1.8, "Cl": 31.1}}, "ground_state": {"method": "r²SCAN+rVV10", "program": "our DFT code", "energy_above_hull_meV_per_atom": 0, "magnetic_order": "none"}, "run_times": {"this_property": ["Our DFT code, r²SCAN+rVV10 single point with Bader charges (14 atoms, 120 k-points): 12 s on 16 vCPUs (AMD EPYC)."]}}